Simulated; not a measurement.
{"formula": "Sr2WO5", "space_group": "C2/c", "property": "electric field gradients and quadrupole couplings", "method": {"name": "r²SCAN", "program": "dft", "known_error": "In our tests on 74 crystals, 83 quadrupole couplings of various elements lay typically 10% from the measured ones, and within 25% four times in five, though small ones can be far off."}, "notes": ["The gradients are for atoms at rest. Vzz is the tensor's principal value of largest size. A coupling is the size of eQVzz/h, for the isotope's tabulated quadrupole moment Q (Stone, IAEA, INDC(NDS)-0833, 2021). A site's number counts its element's sites in the structure's order.", "Spin–orbit coupling is left out, which can move the gradients at and beside W. In our tests it moved some heavy elements' by next to nothing, and Bi's in Bi₂Se₃ by over half.", "We haven't compared a gradient at W with measurement, so the known error doesn't cover it.", "The remaining notes are on the crystal's structure and ground state.", "The gap in r²SCAN is typically 20 to 30% too narrow, by our tests."], "caution": "The crystal's structure or ground state is in some doubt; see the notes after the results.", "structure": {"cell": {"a": 11.365, "b": 5.675, "c": 7.717, "beta": 109.68}, "sites": [["Sr", "8f", 0.172, 0.474, 0.3356], ["W", "4a", 0, 0, 0], ["O", "4e", 0, 0.0697, 0.25], ["O", "8f", 0.1267, 0.2361, 0.5881], ["O", "8f", 0.129, 0.2256, 0.0394]], "relaxed_in": "r²SCAN", "starting_structure": "a calculated one from the Alexandria database"}, "values": {"sites": {"Sr": {"Vzz_1e21_V_per_m2": 8.67, "asymmetry": 0.17, "isotope": "87Sr", "quadrupole_coupling_size_MHz": 63.9, "highest_NQR_line_MHz": 10.6}, "W": {"Vzz_1e21_V_per_m2": 34.9, "asymmetry": 0.56}, "O1": {"Vzz_1e21_V_per_m2": 4.95, "asymmetry": 0.38, "Vzz_axis": "along c (towards a neighbouring W)", "isotope": "17O", "quadrupole_coupling_size_MHz": 3.07, "highest_NQR_line_MHz": 0.895}, "O2": {"Vzz_1e21_V_per_m2": -1.95, "asymmetry": 0.62, "Vzz_axis": "at 77° to its shortest bond (to W)", "isotope": "17O", "quadrupole_coupling_size_MHz": 1.2, "highest_NQR_line_MHz": 0.339}, "O3": {"Vzz_1e21_V_per_m2": 1.7, "asymmetry": 0.26, "Vzz_axis": "at 79° to its shortest bond (to W)", "isotope": "17O", "quadrupole_coupling_size_MHz": 1.05, "highest_NQR_line_MHz": 0.312}}}, "ground_state": {"method": "r²SCAN", "program": "dft", "energy_above_hull_meV_per_atom": 64, "magnetic_order": "none"}, "notes_on_the_results": {"notes": ["By Löwdin's projections, O1's p orbital along the axis of Vzz holds 1.57 electrons, and the two across it 1.69 each on average; O2's p orbital along the axis of Vzz holds 1.68 electrons, and the two across it 1.64 each on average; O3's p orbital along the axis of Vzz holds 1.62 electrons, and the two across it 1.65 each on average. These counts move charge from anions to cations, so they compare only between sites with like neighbours, and to about 0.03 electron. In our tests an imbalance of under 0.2 electron followed the gradient poorly.", "The remaining notes are on the crystal's structure and ground state.", "The crystal lies 64 meV per atom above another structure of this formula, one from our own calculations in space group C2/m.", "Another structure of this formula, one from the Materials Project in space group Pnma, lies 51 meV per atom below the crystal."]}, "run_times": {"this_property": ["r²SCAN single point with electric field gradients (16 atoms, 192 k-points): 7 s on 16 vCPUs (AMD EPYC).", "r²SCAN single point (16 atoms, 192 k-points): 9 s on 16 vCPUs (AMD EPYC).", "Together these used 4.3 vCPU-minutes."]}}